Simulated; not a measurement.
{"formula": "YRu2RhB2", "space_group": "Cmmm", "property": "plasma frequency and Fermi velocity", "method": {"name": "r²SCAN", "program": "The DFT code and BoltzTraP2 26.3.1", "known_error": "In our tests on 28 metals, its plasma frequencies missed the measured ones by 13% in the median and were mostly too high, most of all in the magnets Fe and FeSn, at 1.7 and 2.6 times the measured."}, "notes": ["BoltzTraP2 interpolated the bands from 414 irreducible k-points. The sums over the Fermi surface are at 300 K, without spin–orbit coupling. The plasma frequency is Drude's, unscreened. All electrons are taken to have one mean free path λ, which isn't calculated. Correlations that make electrons heavier are left out."], "structure": {"cell": {"a": 5.544, "b": 9.396, "c": 3.009}, "sites": [["Y", "2a", 0, 0, 0], ["Ru", "4f", 0.25, 0.25, 0.5], ["Rh", "2c", 0.5, 0, 0.5], ["B", "4i", 0, 0.3266, 0]], "relaxed_in": "r²SCAN", "starting_structure": "a calculated one, made by putting other elements into a structure from the Materials Project or the Crystallography Open Database and relaxing it with the learned potential PET-OMat"}, "values": {"plasma_frequency_eV": 4.22, "rms_fermi_velocity_1e5_m_per_s": 4.15, "resistivity_times_mean_free_path_1e-16_ohm_m2": 12.4, "lowest_plasma_frequency_eV": 3.44, "highest_plasma_frequency_eV": 5.34, "resistivity_times_mean_free_path_along_best_axis_1e-16_ohm_m2": 8.24, "resistivity_times_mean_free_path_along_worst_axis_1e-16_ohm_m2": 18.1}, "ground_state": {"method": "r²SCAN", "program": "dft", "energy_above_hull_meV_per_atom": 4, "magnetic_order": "none"}, "notes_on_the_results": {"notes": ["The plasma frequency is 5.34 eV along c, 3.60 along a and 3.44 along b, with a root mean square of 4.22. On their own k-mesh, these sums have 0.52 states per eV and atom at the Fermi level.", "The resistivity times λ is 8.24 × 10⁻¹⁶ Ω m² along c, 15.4 along a and 18.1 along b, with a harmonic mean of 12.4."]}, "run_times": {"this_property": ["r²SCAN single point with band energies, 2 runs (6 atoms, 540 k-points): 13 s (bands at 176 k-points) and 18 s (bands at 320 k-points) on 4 vCPUs (AMD EPYC).", "r²SCAN single point with band energies (6 atoms, 540 k-points, bands at 414 k-points): 9 s on 16 vCPUs (AMD EPYC).", "BoltzTraP2, band interpolation and Boltzmann transport, 2 runs (6 atoms, 5 bands): 5 s (176 irreducible k-points) and 6 s (414 irreducible k-points) on 4 vCPUs (Intel Xeon).", "Together these used 5.2 vCPU-minutes."]}}